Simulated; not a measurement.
{"material": "amorphous Y₀.₈Ti₀.₂O₁.₆ on GaN", "family": "amorphous insulators on GaN and silicon carbide", "design": {"channel": "GaN", "host": "Y", "guest": "Ti", "share": 0.2, "nitrogen": 0}, "what": "one cell of amorphous Y₀.₈Ti₀.₂O₁.₆", "formula": "Ti8Y32O64", "method": "Quenched from the melt with the learned potential PET-MAD, which also gave the vibrations, and relaxed with its cell in r²SCAN (our DFT code). The gap with vibrations is from one snapshot, so its difference from the gap at rest is noisy. A gap is at Γ. It passes over one filled level for every 20 anions, and up to as many empty ones that are spread over fewer than ten atoms. The optical permittivity is from r²SCAN in VASP.", "check_against_measurements": {"summary": "Barriers for holes were compared with 18 photoemission values from three groups, mostly of simple oxides on GaN. A change of insulator within one group's values was 0.63 eV off, against 1.03 eV for predicting no change, but among the metal oxides alone it was hardly better than predicting no change. Barriers for electrons failed the same check (1.6 eV off, no better than no change), and oxynitrides, the interface's own dipole and the other properties are unchecked.", "properties": {"barrier for holes": {"bar": "missed, with an error in a change of 0.63 eV, where 0.5 was allowed and predicting no change gives 1.03", "least_change_taken_as_resolved": "0.65 eV"}}, "failed": {"barrier for electrons": "an error in a change of 1.63 eV, against a bar of 0.50 and 1.60 for predicting no change"}}, "known_limit": "Against 12 measured cases on GaN and SiC, ten of this method's conduction edges were within about 0.8 eV, as often high as low. MgO's was about 3 eV too low, and that of an oxide of Al and Ti 1.5 eV too high. So a change in the barrier for electrons between insulators was no better than predicting none.", "caveats": ["By our own rule, a cell is partly crystallised if its cations' strongest Bragg peak is over half a perfect crystal's. Glassy ones have 0.15 to 0.4 of it, and some lie between.", "The hybrid's gaps of these glasses can miss those of real films by about 2 eV either way. Silica's is 9.9 eV against a measured 8.9 (Afanas'ev and Stesmans, 2000), and MgO's barriers on GaN are 2.3 eV for holes and 0.1 for electrons, against a measured 1.2 and 2.8 (Supardan and colleagues, 2019)."], "quench_ps": 14.1, "partly_crystallised": false, "density_g_cm3": 4.805, "optical_permittivity_zz": 4.066, "gap_ev": {"r2scan": 3.733, "hse06": 4.942, "dielectric_dependent_pbe0": 5.671, "dielectric_dependent_pbe0_with_vibrations": 5.495}, "cations": {"Ti": {"anions_around": 5.5, "median_bond_angstrom": 1.936}, "Y": {"anions_around": 6.469, "median_bond_angstrom": 2.299}}, "largest_force_left_ev_angstrom": 0.046, "structure_from_learned_potential": {"lattice_angstrom": [[11.378, 0.0, 0.0], [0.0, 11.378, 0.0], [0.0, 0.0, 11.378]], "sites_fractional": [["Ti", 0.39, 0.4107, 0.0247], ["O", 0.0627, 0.0453, 0.6765], ["O", 0.5495, 0.4385, 0.0828], ["Y", 0.7407, 0.3099, 0.4922], ["Y", 0.3333, 0.1434, 0.7963], ["O", 0.0712, 0.3459, 0.6829], ["O", 0.9326, 0.9133, 0.2667], ["Y", 0.2461, 0.3606, 0.5726], ["O", 0.9475, 0.1592, 0.2873], ["O", 0.181, 0.0046, 0.3188], ["O", 0.4596, 0.0518, 0.3527], ["Y", 0.7412, 0.0666, 0.7212], ["O", 0.7831, 0.6492, 0.2711], ["O", 0.7351, 0.0961, 0.1486], ["Y", 0.1935, 0.0206, 0.5164], ["Ti", 0.6129, 0.5215, 0.9272], ["Y", 0.4063, 0.3994, 0.2981], ["O", 0.5534, 0.3467, 0.4191], ["Ti", 0.0049, 0.198, 0.6496], ["Y", 0.562, 0.2962, 0.7581], ["O", 0.7563, 0.3135, 0.1059], ["Ti", 0.7723, 0.5311, 0.6755], ["Y", 0.5264, 0.5332, 0.5158], ["O", 0.2284, 0.533, 0.6645], ["O", 0.0822, 0.6766, 0.7922], ["O", 0.0065, 0.8974, 0.0387], ["O", 0.878, 0.1788, 0.5524], ["Y", 0.3366, 0.0891, 0.2035], ["O", 0.4589, 0.712, 0.5711], ["O", 0.6593, 0.6112, 0.7924], ["O", 0.2269, 0.8403, 0.5921], ["O", 0.2379, 0.4426, 0.9678], ["Y", 0.4692, 0.1753, 0.4948], ["Y", 0.4064, 0.8667, 0.6861], ["O", 0.7193, 0.147, 0.3665], ["Y", 0.6994, 0.4837, 0.1919], ["O", 0.8265, 0.9341, 0.6112], ["O", 0.8081, 0.3792, 0.3214], ["Y", 0.871, 0.7857, 0.1387], ["Ti", 0.3036, 0.8732, 0.9606], ["O", 0.334, 0.5174, 0.1562], ["Ti", 0.8026, 0.2105, 0.2356], ["Y", 0.0284, 0.5343, 0.6739], ["Y", 0.1047, 0.5538, 0.114], ["Y", 0.0498, 0.0374, 0.1609], ["O", 0.5705, 0.8006, 0.2434], ["Y", 0.2728, 0.599, 0.8429], ["O", 0.1189, 0.2054, 0.5183], ["O", 0.3943, 0.2875, 0.6592], ["Y", 0.9419, 0.5477, 0.3762], ["Y", 0.2683, 0.6671, 0.5136], ["Y", 0.1356, 0.2789, 0.0049], ["Y", 0.5849, 0.2181, 0.042], ["O", 0.449, 0.5185, 0.9013], ["O", 0.6088, 0.9031, 0.7419], ["O", 0.0137, 0.6735, 0.2382], ["O", 0.0276, 0.9142, 0.4829], ["O", 0.0589, 0.6512, 0.5035], ["O", 0.8696, 0.469, 0.5528], ["O", 0.3548, 0.7601, 0.8262], ["O", 0.5111, 0.048, 0.1054], ["O", 0.4018, 0.279, 0.139], ["O", 0.6287, 0.1803, 0.6164], ["O", 0.7203, 0.5876, 0.025], ["O", 0.1618, 0.8967, 0.86], ["O", 0.1987, 0.7104, 0.0086], ["O", 0.0793, 0.4439, 0.2941], ["Y", 0.811, 0.7098, 0.8787], ["O", 0.3443, 0.4935, 0.4591], ["O", 0.5469, 0.58, 0.312], ["Y", 0.4068, 0.6985, 0.1979], ["Y", 0.8639, 0.3226, 0.9359], ["O", 0.9327, 0.8591, 0.8272], ["O", 0.957, 0.672, 0.0028], ["O", 0.7341, 0.8374, 0.0008], ["O", 0.308, 0.2599, 0.3942], ["O", 0.4313, 0.8121, 0.042], ["O", 0.1649, 0.1696, 0.8565], ["O", 0.8952, 0.1791, 0.7887], ["O", 0.8668, 0.4799, 0.791], ["O", 0.4311, 0.2759, 0.9124], ["O", 0.3607, 0.0539, 0.6181], ["Y", 0.0195, 0.8313, 0.656], ["Y", 0.5738, 0.9312, 0.9524], ["O", 0.6459, 0.4282, 0.6353], ["O", 0.0027, 0.4147, 0.0253], ["O", 0.2745, 0.7333, 0.3281], ["O", 0.6863, 0.6365, 0.4972], ["Y", 0.6962, 0.7972, 0.6062], ["O", 0.2424, 0.9731, 0.0752], ["Y", 0.0194, 0.0365, 0.8749], ["Y", 0.1094, 0.2628, 0.3328], ["Y", 0.6135, 0.9917, 0.2667], ["Ti", 0.6587, 0.7138, 0.3479], ["O", 0.1739, 0.1977, 0.1696], ["O", 0.3957, 0.9795, 0.8691], ["O", 0.6309, 0.1273, 0.8749], ["O", 0.7064, 0.8642, 0.4137], ["Ti", 0.0659, 0.7795, 0.9302], ["O", 0.8477, 0.6845, 0.6732], ["O", 0.9777, 0.1623, 0.0187], ["Y", 0.0989, 0.8154, 0.3373], ["Y", 0.8679, 0.0051, 0.4337], ["O", 0.6725, 0.3768, 0.8911]]}, "structure_after_r2scan": {"lattice_angstrom": [[11.499, 0.063, 0.177], [0.063, 11.204, 0.249], [0.177, 0.249, 11.413]], "sites_fractional": [["Ti", 0.3933, 0.4104, 0.0322], ["O", 0.0573, 0.0459, 0.6755], ["O", 0.5499, 0.446, 0.079], ["Y", 0.7375, 0.3097, 0.492], ["Y", 0.3332, 0.1391, 0.8011], ["O", 0.0653, 0.3466, 0.6793], ["O", 0.9388, 0.9157, 0.2676], ["Y", 0.2429, 0.3581, 0.574], ["O", 0.95, 0.1625, 0.2844], ["O", 0.1823, 0.0171, 0.3197], ["O", 0.4593, 0.0551, 0.3566], ["Y", 0.7427, 0.0637, 0.7213], ["O", 0.7816, 0.6514, 0.265], ["O", 0.7377, 0.098, 0.1531], ["Y", 0.1936, 0.0231, 0.5162], ["Ti", 0.6114, 0.5179, 0.9218], ["Y", 0.411, 0.3985, 0.3043], ["O", 0.5533, 0.3464, 0.4259], ["Ti", 0.998, 0.1998, 0.645], ["Y", 0.5575, 0.2922, 0.7627], ["O", 0.7553, 0.3175, 0.1056], ["Ti", 0.7722, 0.5298, 0.673], ["Y", 0.524, 0.5296, 0.5205], ["O", 0.2237, 0.531, 0.6658], ["O", 0.0792, 0.6781, 0.7919], ["O", 0.0087, 0.9045, 0.0356], ["O", 0.8714, 0.1767, 0.5542], ["Y", 0.3407, 0.086, 0.2026], ["O", 0.4546, 0.7098, 0.5732], ["O", 0.6614, 0.6153, 0.7858], ["O", 0.2251, 0.8404, 0.5955], ["O", 0.24, 0.4476, 0.9814], ["Y", 0.4693, 0.1728, 0.5008], ["Y", 0.4049, 0.8646, 0.688], ["O", 0.7207, 0.149, 0.368], ["Y", 0.6988, 0.4884, 0.1867], ["O", 0.825, 0.9308, 0.6083], ["O", 0.8067, 0.3833, 0.3182], ["Y", 0.8742, 0.7969, 0.1368], ["Ti", 0.3019, 0.8641, 0.9645], ["O", 0.3422, 0.5167, 0.1603], ["Ti", 0.805, 0.2142, 0.2354], ["Y", 0.0258, 0.5383, 0.6706], ["Y", 0.0975, 0.5552, 0.1101], ["Y", 0.0576, 0.0391, 0.1585], ["O", 0.568, 0.8043, 0.2495], ["Y", 0.269, 0.5935, 0.8411], ["O", 0.1121, 0.21, 0.5146], ["O", 0.3939, 0.2893, 0.6625], ["Y", 0.9386, 0.5461, 0.372], ["Y", 0.2698, 0.67, 0.5164], ["Y", 0.1347, 0.2847, 0.9946], ["Y", 0.5891, 0.2145, 0.0435], ["O", 0.4494, 0.5082, 0.8928], ["O", 0.6076, 0.9009, 0.7401], ["O", 0.0133, 0.6777, 0.238], ["O", 0.0301, 0.9214, 0.481], ["O", 0.0602, 0.6528, 0.4961], ["O", 0.8692, 0.4686, 0.5514], ["O", 0.3531, 0.7542, 0.8294], ["O", 0.5151, 0.0408, 0.1078], ["O", 0.4183, 0.2769, 0.1502], ["O", 0.6252, 0.1779, 0.62], ["O", 0.7244, 0.5782, 0.0126], ["O", 0.1662, 0.9022, 0.8631], ["O", 0.1942, 0.7081, 0.0044], ["O", 0.0736, 0.4416, 0.288], ["Y", 0.8146, 0.7053, 0.8786], ["O", 0.3457, 0.4949, 0.4616], ["O", 0.5508, 0.5783, 0.3142], ["Y", 0.4111, 0.6972, 0.2057], ["Y", 0.8639, 0.3248, 0.9344], ["O", 0.9346, 0.8634, 0.8282], ["O", 0.9561, 0.6764, 0.0072], ["O", 0.7359, 0.8338, 0.9981], ["O", 0.3075, 0.2602, 0.4017], ["O", 0.432, 0.8004, 0.0414], ["O", 0.1639, 0.1736, 0.8503], ["O", 0.8911, 0.1796, 0.7891], ["O", 0.8654, 0.4795, 0.7894], ["O", 0.4261, 0.2675, 0.9214], ["O", 0.355, 0.0546, 0.6221], ["Y", 0.0113, 0.8349, 0.6533], ["Y", 0.5717, 0.9259, 0.9544], ["O", 0.6475, 0.4261, 0.6384], ["O", 0.0012, 0.4208, 0.0142], ["O", 0.2753, 0.7393, 0.3305], ["O", 0.6843, 0.6345, 0.499], ["Y", 0.6952, 0.795, 0.607], ["O", 0.2467, 0.9649, 0.0812], ["Y", 0.0182, 0.0412, 0.8747], ["Y", 0.1152, 0.2584, 0.3264], ["Y", 0.6143, 0.9937, 0.2724], ["Ti", 0.6599, 0.7135, 0.3485], ["O", 0.1827, 0.203, 0.1586], ["O", 0.3978, 0.972, 0.8707], ["O", 0.6294, 0.1216, 0.8759], ["O", 0.7097, 0.864, 0.4103], ["Ti", 0.0659, 0.7823, 0.9244], ["O", 0.8527, 0.6853, 0.669], ["O", 0.9798, 0.1674, 0.0181], ["Y", 0.0969, 0.8109, 0.3417], ["Y", 0.8692, 0.0074, 0.4295], ["O", 0.6691, 0.3703, 0.89]]}, "run_times": ["r²SCAN and HSE06 on the channel's crystal in our DFT code (4 atoms): 11 s on 16 vCPUs (Intel Xeon).", "melt, quench and vibrations of the glass with PET-MAD, 6 runs (104 atoms): 2,164 to 2,673 s each on 4 vCPUs (AMD EPYC).", "r²SCAN relaxation of the glass in our DFT code, 6 runs (104 atoms): 203 to 1,506 s each on 16 vCPUs (AMD EPYC, Intel Xeon).", "levels of the glass in our DFT code, once with HSE06 and twice with dielectric-dependent PBE0, 6 runs (104 atoms): 273 to 730 s each on 16 vCPUs (AMD EPYC, Intel Xeon).", "melt and quench of the insulator on the channel with PET-MAD, 10 runs (281 atoms): 1,304 to 1,877 s each on 16 vCPUs (AMD EPYC).", "r²SCAN relaxation of the stack in our DFT code, 10 runs (371 atoms): 334 to 1,432 s each on 16 vCPUs (AMD EPYC, Intel Xeon)."]}